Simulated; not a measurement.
{"formula": "HfZrTiNi3PdAs4", "space_group": "Pm", "property": "orbital make-up of the electronic states", "method": {"name": "r²SCAN, with Löwdin's projections of the states", "program": "our DFT code", "known_error": "In our tests on 61 crystals, our DFT code and VASP agreed within 0.05 eV on a centre and 1 point on a share nine times in ten, but another choice of orbitals often changes a share by 10 to 60% of itself, and typically moves a centre by 0.1 eV, or by 0.3 for an early metal's d and 0.7 for a metal's p."}, "notes": ["Our DFT code projects the states on free atoms' orbitals, made orthogonal by Löwdin's method, and our own script averages over energy, so counts and shares are approximate.", "A shell's centre is the mean energy of the middle 80% of its filled states, over all its element's atoms, and its marks are the means around their 10% and 90% points. Its count includes its share of the bonds, so a formally empty shell has one too.", "Energies are from the Fermi level, and states are counted down to −12 eV, or −17 for Hf 5d, Zr 4d, Ti 3d, As 4s and As 4p. A shell may have gaps between its marks, so its centre is a mean and needn't be a level. Weight in a distant band can pull a mark far out, and the centre too.", "Densities of states are of both spins, and are converged to about 5%, except beside narrow peaks and in dips. Those at the Fermi level are averaged over about 0.1 eV, so beside a steep edge they take in its tail.", "The rest of the states lies in shells that aren't named, such as most elements' outer s, or in no orbital, as between the atoms. Most metals' empty p shells aren't projected on, so their neighbours' counts and shares take in part of that weight.", "These states are calculated without spin–orbit coupling, which would split Hf 5d."], "structure": {"cell": {"a": 6.324, "b": 3.774, "c": 7.366, "beta": 91}, "sites": [["Hf", "1a", 0, 0, 0], ["Zr", "1b", 0.0696, 0.5, 0.3726], ["Ti", "1a", 0.5008, 0, 0.8731], ["Ni", "1a", 0.3855, 0, 0.2482], ["Ni", "1b", 0.177, 0.5, 0.7491], ["Ni", "1b", 0.675, 0.5, 0.1285], ["Pd", "1a", 0.9034, 0, 0.6247], ["As", "1a", 0.315, 0, 0.5697], ["As", "1a", 0.7569, 0, 0.3048], ["As", "1b", 0.3026, 0.5, 0.0589], ["As", "1b", 0.7661, 0.5, 0.814]], "relaxed_in": "r²SCAN", "starting_structure": "a calculated one from the Open Quantum Materials Database"}, "values": {"filled_shells": {"Hf 5d": {"electrons_per_atom": 3.2, "centre_eV": -3.28, "lower_mark_eV": null, "upper_mark_eV": -0.7}, "Zr 4d": {"electrons_per_atom": 3.1, "centre_eV": -3.02, "lower_mark_eV": -7.6, "upper_mark_eV": -0.7}, "Ti 3d": {"electrons_per_atom": 3.0, "centre_eV": -2.36, "lower_mark_eV": -6.4, "upper_mark_eV": -0.6}, "Ni 3d": {"electrons_per_atom": 8.9, "centre_eV": -2.21, "lower_mark_eV": -4.0, "upper_mark_eV": -1.0}, "Pd 4d": {"electrons_per_atom": 9.1, "centre_eV": -3.92, "lower_mark_eV": -5.7, "upper_mark_eV": -1.9}, "As 4s": {"electrons_per_atom": 1.6, "centre_eV": -12.21, "lower_mark_eV": -13.2, "upper_mark_eV": -8.1}, "As 4p": {"electrons_per_atom": 3.8, "centre_eV": -4.38, "lower_mark_eV": -6.5, "upper_mark_eV": -1.4}}, "states_at_the_fermi_level_per_eV_per_atom": 0.12, "mean_states_per_eV_per_atom_in_ranges_from_the_fermi_level": {"−1.5 to 0 eV": 0.66, "−0.3 to 0 eV": 0.16, "0 to 0.3 eV": 0.47, "0 to 1.5 eV": 0.58}, "shares_at_the_fermi_level_percent": {"Ni 3d": 29, "Ti 3d": 21, "As 4p": 16, "Zr 4d": 13, "Hf 5d": 10, "Pd 4d": 5, "As 4s": 1, "the rest": 4}, "states_at_the_fermi_level_per_eV_per_atom_of_its_element": {"Hf 5d": 0.14, "Zr 4d": 0.18, "Ti 3d": 0.28, "Ni 3d": 0.13, "Pd 4d": 0.061, "As 4s": 0.003, "As 4p": 0.055}}, "ground_state": {"method": "r²SCAN", "program": "our DFT code", "energy_above_hull_meV_per_atom": 31, "magnetic_order": "none"}, "notes_on_the_results": {"notes": ["Part of Hf 5d lies far down, among the s bands, which pull its lower mark down to −8.7 eV, so that isn't given as a value.", "Within 1.5 eV of the Fermi level the density of states, per eV and atom and averaged over about 0.1 eV, is highest (1.00) at the lower end of that range. Within 1.5 eV of the Fermi level it is lowest (0.11) at −0.05 eV."]}, "run_times": {"this_property": ["Our DFT code, r²SCAN single point with density of states (11 atoms, 300 k-points, 1,683-point k-mesh for the density of states): 2.0 min on 16 vCPUs (Intel Xeon)."]}}